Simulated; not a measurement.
{"material": "Pm-3m ScPt₃(100) on C2/m Ni₃Sn₄(001)", "family": "joints between two conductors", "design": {"substrate": "Ni3Sn4", "film": "ScPt3", "fit": 1}, "method": "One abrupt interface between two stoichiometric slabs in vacuum, at 0 K, with the film strained to the substrate. Indices are on the axes of each space group's standard setting. Each crystal was relaxed beforehand in r²SCAN+rVV10 in VASP. The learned potential PET-MAD ranked its faces and endings, and with D3 chose the arrangement, and but for magnetic metals and some other magnets set the film's thinning and inner displacements and each slab's far face, which DFT holds as they are. r²SCAN+rVV10 in our DFT code (PAW, 480 eV, dipole correction) relaxed up to 6 Å on each side of the interface, and the same atoms of each slab alone, for up to three pairs of endings. The values are those of the pair with the highest work of separation less the cost of its two cuts, which is the potential's less what the bare slabs gain in DFT.", "check_against_measurements": {"summary": "The works were compared with published values for 30 pairs. The 6 pairs of solid elements, whose values rest on estimated surface energies, were 0.27 J/m² off (root mean square), but the 24 of a metal on a carbide, nitride or boride, mostly measured as liquid drops and then raised by 28% (the median by which the solid metals' calculated surface energies exceed their liquids' measured surface tensions), were 1.3 J/m² too high on average, and their differences hardly beat predicting none (1.15 against 1.26 J/m²). The work functions of 41 faces, nearly all of elements, were 0.31 eV off, and 0.11 eV too low on average. Works between other compounds, and the distance, are unchecked. About a fifth of the library was added after this comparison: most of its magnets, ordered alloys and semimetals, every crystal of over 24 atoms, and those with Pr, Nd or a noble gas.", "properties": {"work of separation": {"bar": "missed, with an error in a change of 1.18 J/m², against a bar of 0.45 and 1.44 for predicting no change", "least_change_taken_as_resolved": "1.45 J/m²"}, "contact potential": {"bar": "missed, with an error in a change of 0.41 eV, against a bar of 0.30 and 0.82 for predicting no change", "least_change_taken_as_resolved": "0.45 eV"}}}, "warnings": ["Nothing tests how far the two crystals would react in time, or whether this interface could be grown. Other faces, endings or oxygen contents can give very different values."], "substrate": {"formula": "Ni3Sn4", "space_group": "C2/m", "lattice_lengths_A": [12.135, 4.041, 5.201], "face": "(001)", "cells_in_the_ending": 1, "outer_planes_before_relaxing": "NiSn, Sn at 0.7 Å, Ni at 1.7 Å, Sn at 2.6 Å", "on_the_relaxed_bare_face": "each element's outermost atom lies at a depth of 0.0 Å for Sn and 0.1 Å for Ni", "bare_work_function_eV": 4.42}, "film": {"formula": "ScPt3", "space_group": "Pm-3m", "lattice_lengths_A": [3.973, 3.973, 3.973], "face": "(100)", "cells_in_the_ending": 1, "outer_planes_before_relaxing": "Pt₂, ScPt at 2.0 Å", "on_the_relaxed_bare_face": "each element's outermost atom lies at a depth of 0.0 Å for Pt and 1.8 Å for Sc", "note": "The lattice lengths are the unstrained crystal's, and the bare levels the strained film's.", "bare_work_function_eV": 5.28}, "fit": "3 cells of ScPt₃(100) on 2 of Ni₃Sn₄(001), with [010] along [010], in 49.0 Å² and 78 atoms; the film is strained by +1.8% and +1.7% in the plane and −1.6% along its normal", "values": {"work_of_separation_J_per_m2": 3.69, "shortest_distance_across_A": 2.63, "contact_potential_eV": 0.86}, "standard_errors": {}, "definitions": {"work_of_separation_J_per_m2": "The energy to part the interface into two relaxed slabs, with the film still strained.", "shortest_distance_across_A": "The shortest distance between an atom of the substrate and one of the film.", "contact_potential_eV": "The film's work function less the substrate's, on the bare faces that join."}, "search": ["the learned potential PET-MAD, with D3's dispersion, relaxed 32 placings of 2 pairs of endings, and has a work of separation of 3.79 J/m² for this one", "Ni₃Sn₄ ends, before relaxing and in one cell of its face, in NiSn, Sn at 0.7 Å, Ni at 1.7 Å, Sn at 2.6 Å", "ScPt₃ ends, before relaxing and in one cell of its face, in Pt₂, ScPt at 2.0 Å"], "other_endings": ["in the same DFT with ScPt₃ ending in ScPt, Pt₂ at 2.0 Å, which ranks 0.30 J/m² behind: contact potential +0.16 eV and work of separation 3.40 J/m², with a bare work function of 4.58 eV for ScPt₃ and Pt–Ni nearest across (its joined cell's furthest atom, of Sn, moved 0.22 Å)"], "bonding": "shortest distance across 2.63 Å (Pt–Ni, the film's atom first); contacts within 1.17 times their covalent radii and 0.7 Å of both atoms' shortest: Pt–Ni 16.3 per nm² at 2.63–2.74 Å, Pt–Sn 30.6 per nm² at 2.67–3.21 Å", "structure": {"cell_A": [[4.041, 0.0, 0.0], [0.0, 12.135, 0.0], [0.0, 0.0, 38.4]], "symbols": "Ni Sn Sn Ni Sn Sn Ni Ni Sn Sn Ni Sn Sn Ni Ni Sn Sn Ni Sn Sn Ni Ni Sn Sn Ni Sn Sn Ni Ni Sn Sn Ni Sn Sn Ni Ni Sn Sn Ni Sn Sn Ni Sc Pt Pt Pt Sc Pt Pt Pt Sc Pt Pt Pt Sc Pt Pt Pt Sc Pt Pt Pt Sc Pt Pt Pt Sc Pt Pt Pt Sc Pt Pt Pt Sc Pt Pt Pt", "substrate_atoms": 42, "positions_from_the_learned_potential_A": [[4.04, 0.56, 7.0], [2.02, 2.15, 6.91], [4.04, 5.04, 7.37], [4.04, 2.74, 8.42], [0.0, 0.36, 9.44], [2.02, 3.19, 9.97], [0.0, 4.87, 10.13], [2.02, 5.28, 11.77], [2.02, 0.92, 11.88], [0.0, 3.71, 12.52], [0.0, 1.36, 13.46], [2.02, 5.09, 14.4], [2.02, 1.81, 15.03], [0.0, 3.52, 15.14], [2.02, 3.91, 16.82], [0.0, 5.58, 16.86], [0.0, 2.35, 17.48], [0.0, 12.11, 18.41], [2.02, 3.79, 19.59], [2.02, 0.31, 19.94], [0.0, 2.09, 19.94], [2.02, 6.63, 7.0], [4.04, 8.22, 6.91], [2.02, 11.11, 7.37], [2.02, 8.8, 8.42], [2.02, 6.43, 9.44], [4.04, 9.26, 9.97], [2.02, 10.94, 10.13], [4.04, 11.34, 11.77], [0.0, 6.98, 11.88], [2.02, 9.78, 12.52], [2.02, 7.43, 13.46], [0.0, 11.15, 14.4], [4.04, 7.88, 15.03], [2.02, 9.58, 15.14], [0.0, 9.96, 16.8], [2.02, 11.64, 16.87], [2.02, 8.42, 17.49], [2.02, 6.05, 18.4], [0.0, 9.83, 19.52], [4.04, 6.41, 19.89], [2.02, 8.19, 20.0], [4.04, 6.21, 31.49], [2.02, 4.19, 31.43], [0.0, 4.19, 29.54], [2.02, 6.22, 29.54], [4.04, 6.21, 27.57], [2.02, 4.19, 27.57], [4.04, 4.19, 25.65], [2.02, 6.21, 25.65], [4.04, 6.19, 23.69], [2.02, 4.21, 23.7], [4.04, 4.18, 21.57], [2.02, 6.19, 21.75], [4.04, 2.17, 31.49], [2.02, 0.15, 31.43], [0.0, 0.15, 29.54], [2.02, 2.17, 29.54], [4.04, 2.17, 27.57], [2.02, 0.15, 27.57], [4.04, 0.15, 25.65], [2.02, 2.17, 25.64], [0.0, 2.18, 23.7], [2.02, 0.13, 23.71], [4.04, 0.14, 21.78], [2.02, 2.19, 21.81], [4.04, 10.26, 31.49], [2.02, 8.24, 31.43], [0.0, 8.24, 29.54], [2.02, 10.26, 29.54], [4.04, 10.26, 27.57], [2.02, 8.24, 27.57], [4.04, 8.23, 25.64], [2.02, 10.26, 25.65], [0.0, 10.27, 23.7], [2.02, 8.24, 23.72], [4.04, 8.27, 21.8], [2.02, 10.26, 21.63]], "relaxed_positions_A": [[4.04, 0.56, 7.0], [2.02, 2.15, 6.91], [4.04, 5.04, 7.37], [4.04, 2.74, 8.42], [0.0, 0.36, 9.44], [2.02, 3.19, 9.97], [0.0, 4.87, 10.13], [2.02, 5.28, 11.77], [2.02, 0.92, 11.88], [0.0, 3.71, 12.52], [0.0, 1.36, 13.46], [2.02, 5.09, 14.4], [2.02, 1.81, 15.03], [0.0, 3.52, 15.14], [2.02, 3.92, 16.87], [-0.0, 5.6, 16.85], [-0.0, 2.35, 17.49], [-0.0, 12.1, 18.41], [2.02, 3.81, 19.63], [2.02, 0.25, 19.96], [-0.0, 2.06, 19.97], [2.02, 6.63, 7.0], [4.04, 8.22, 6.91], [2.02, 11.11, 7.37], [2.02, 8.8, 8.42], [2.02, 6.43, 9.44], [4.04, 9.26, 9.97], [2.02, 10.94, 10.13], [4.04, 11.34, 11.77], [0.0, 6.98, 11.88], [2.02, 9.78, 12.52], [2.02, 7.43, 13.46], [0.0, 11.15, 14.4], [4.04, 7.88, 15.03], [2.02, 9.58, 15.14], [-0.0, 9.99, 16.8], [2.02, 11.66, 16.86], [2.02, 8.44, 17.49], [2.02, 6.06, 18.38], [-0.0, 9.81, 19.54], [4.04, 6.4, 19.91], [2.02, 8.16, 20.0], [4.04, 6.19, 31.51], [2.02, 4.16, 31.45], [0.0, 4.16, 29.56], [2.02, 6.19, 29.56], [4.04, 6.19, 27.59], [2.02, 4.17, 27.59], [4.04, 4.16, 25.65], [2.02, 6.18, 25.66], [4.04, 6.17, 23.73], [2.02, 4.17, 23.69], [4.04, 4.15, 21.58], [2.02, 6.19, 21.79], [4.04, 2.14, 31.51], [2.02, 0.12, 31.45], [0.0, 0.12, 29.56], [2.02, 2.14, 29.56], [4.04, 2.14, 27.59], [2.02, 0.12, 27.59], [4.04, 0.13, 25.65], [2.02, 2.14, 25.65], [-0.0, 2.15, 23.73], [2.02, 0.1, 23.71], [4.04, 0.11, 21.79], [2.02, 2.15, 21.82], [4.04, 10.23, 31.51], [2.02, 8.21, 31.45], [0.0, 8.21, 29.56], [2.02, 10.23, 29.56], [4.04, 10.23, 27.59], [2.02, 8.21, 27.59], [4.04, 8.2, 25.65], [2.02, 10.23, 25.66], [-0.0, 10.24, 23.73], [2.02, 8.22, 23.73], [4.04, 8.25, 21.84], [2.02, 10.22, 21.66]], "largest_force_eV_per_A": 0.013}, "run_times": ["structure search with the learned potential PET-MAD and D3 (78 atoms): 131 s on 16 vCPUs (Intel Xeon).", "r²SCAN+rVV10 relaxation of a slab in our DFT code, 5 runs (36 to 78 atoms): 38 to 228 s each on 16 vCPUs (AMD EPYC, Intel Xeon).", "r²SCAN+rVV10 single point of a slab in our DFT code, 5 runs (36 to 78 atoms): 55 to 206 s each on 16 vCPUs (AMD EPYC)."]}